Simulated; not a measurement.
{"formula": "KLaI4", "space_group": "P2/m", "property": "band gap", "method": {"name": "HSE06, without phonons or spin–orbit coupling, but for the values that name the coupling", "program": "dft", "known_error": "In our tests on 150 semiconductors to which it gave 1 to 4 eV, HSE06 missed the measured gap by 0.3 eV on average, and was up to about 1 eV too narrow in ionic ones."}, "notes": ["The change that spin–orbit coupling makes to the gap is from HSE06 made self-consistent with it.", "In our tests on 16 gaps under 4 eV, HSE06 with the coupling was 0.2 eV narrower than measured on average, and it can be 1 eV narrower in an ionic crystal."], "structure": {"cell": {"a": 7.386, "b": 4.763, "c": 8.603, "beta": 110.81}, "sites": [["K", "1a", 0, 0, 0], ["La", "1f", 0, 0.5, 0.5], ["I", "2m", 0.2608, 0, 0.7235], ["I", "2n", 0.2533, 0.5, 0.2782]], "relaxed_in": "r²SCAN+rVV10", "starting_structure": "a calculated one from the Alexandria database"}, "values": {"band_gap_eV": 3.38, "gap_type": "direct", "valence_top_at": "Γ", "conduction_bottom_at": "Γ", "least_direct_gap_eV": 3.38, "band_gap_with_spin_orbit_eV": 3.12, "least_direct_gap_with_spin_orbit_eV": 3.12}, "ground_state": {"method": "r²SCAN+rVV10", "program": "dft", "energy_above_hull_meV_per_atom": 85, "band_gap_eV": 2.9, "band_gap_with_spin_orbit_eV": 2.67, "magnetic_order": "none"}, "run_times": {"this_property": ["HSE06 single point with band energies (6 atoms, 45 k-points, bands at 8 k-points): 12 s on 16 vCPUs (AMD EPYC).", "HSE06 single point (6 atoms, 12 k-points): 11 s on 16 vCPUs (Intel Xeon).", "HSE06+SOC single point (6 atoms, 12 k-points): 46 s on 16 vCPUs (Intel Xeon).", "Together these used 18 vCPU-minutes."]}}